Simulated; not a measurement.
{"formula": "TbTmS4", "space_group": "Cm", "property": "effective masses", "method": {"name": "r²SCAN without spin–orbit coupling or phonons, as the bare bands' conductivity masses, averaged over each edge's carriers at 300 K", "program": "Our DFT code and BoltzTraP2 26.3.1", "known_error": "We have no test with 4f electrons in the core, and in our tests against HSE06 with spin–orbit coupling, r²SCAN's mean masses were 8% off for the electrons of 12 semiconductors and 13% off for the holes of nine, which were mostly too light."}, "notes": ["A carrier's mass is the harmonic mean over directions.", "The distance to the next band is the least at one k-point, among the states within 0.1 eV of the edge.", "Real 4f levels, which are left out, can lie within the gap, and then take the place of a band edge.", "Coordinates of k are in the reciprocal axes of the conventional cell.", "The remaining notes are on the crystal's structure and ground state.", "Tb and Tm are calculated as trivalent, with their 4f electrons held in the core, so those moments and levels are left out. Their PAW files are pslibrary's, regenerated with an added f projector that was set by agreement with VASP.", "Tm's empty 4f level may really lie below the conduction band, and narrow the gap.", "The gap in r²SCAN is usually too narrow, unless a real 4f level lies inside it."], "values": {"electron_mass_mₑ": 0.44, "electron_masses_by_direction_mₑ": {"at 7° from [10−1]": 0.21, "along b": 0.8, "at 18° from [101]": 1.1}, "electron_density_of_states_mass_mₑ": 0.56, "effective_density_of_conduction_states_at_300_K_per_cm3": 1.1e+19, "conduction_bottom_at": "zone-boundary point k = (0, 0, 0.5)", "distance_to_the_next_conduction_band_eV": 1.23, "hole_mass_mₑ": 1.2, "hole_masses_by_direction_mₑ": {"at 13° from a": 0.73, "along b": 1.4, "at 13° from the normal to the ab plane": 2.2}, "hole_density_of_states_mass_mₑ": 2.9, "effective_density_of_valence_states_at_300_K_per_cm3": 1.2e+20, "valence_top_at": "near k = (0.89, 0.06, 0.24)", "distance_to_the_next_valence_band_eV": 0.0}, "structure": {"cell": {"a": 8.799, "b": 4.243, "c": 7.279, "beta": 95.54}, "sites": [["Tb", "2a", 0, 0, 0], ["Tm", "2a", 0.3555, 0, 0.4425], ["S", "2a", 0.0414, 0, 0.3781], ["S", "2a", 0.3135, 0, 0.0715], ["S", "2a", 0.5691, 0, 0.7611], ["S", "2a", 0.7851, 0, 0.6713]], "relaxed_in": "r²SCAN", "starting_structure": "a calculated one from the Open Quantum Materials Database"}, "ground_state": {"method": "r²SCAN", "program": "our DFT code", "energy_above_hull_meV_per_atom": 8, "magnetic_order_without_4f_moments": "none"}, "run_times": {"this_property": ["Our DFT code, r²SCAN single point with band energies, 4 runs (6 atoms, 72 k-points): from 10 s (bands at 1 k-point) to 40 s (bands at 273 k-points) on 4 vCPUs, summing to 90 s.", "Our DFT code, r²SCAN single point with band energies, 2 runs (6 atoms, 72 k-points, bands at 320 k-points): 11 s each on 16 vCPUs (Intel Xeon).", "BoltzTraP2, band interpolation and Boltzmann transport (6 atoms, 4 bands, 601 irreducible k-points): 7 s on 4 vCPUs (AMD EPYC).", "Together these used 12 vCPU-minutes."]}}